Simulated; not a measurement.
{"formula": "Mg7Si8O22F2", "space_group": "Pnnm", "property": "elastic stiffness", "method": {"name": "r²SCAN, from the stresses under strains of about 1% with the atoms relaxed, at 0 K", "program": "dft", "known_error": "In our tests of r²SCAN on semiconductors and insulators without moments, the bulk modulus was typically 6% from the measured one (167 crystals), and the shear modulus 4%, mostly too high (57)."}, "notes": ["The constants are the independent ones, in Voigt's notation, with x along a and y in the plane of a and b.", "The first three moduli are a polycrystal's, as Hill's means of Reuss's and Voigt's bounds, and they give the sound speeds and the Debye temperature. The hydrostatic bulk modulus is a single crystal's, in the limit of zero pressure. The minimum conductivity is Cahill's estimate of what vibrations alone would carry in the same solid fully disordered, at high temperature, and isn't the crystal's.", "An elastically stable crystal can still have unstable vibrations.", "The remaining notes are on the crystal's structure and ground state.", "The gap in r²SCAN is typically 20 to 30% too narrow, by our tests."], "structure": {"cell": {"a": 5.303, "b": 9.352, "c": 17.848}, "sites": [["Mg", "2a", 0, 0, 0], ["Mg", "4e", 0, 0, 0.1773], ["Mg", "4f", 0, 0.5, 0.2408], ["Mg", "4f", 0, 0.5, 0.4117], ["Si", "8h", 0.1723, 0.2062, 0.3287], ["Si", "8h", 0.1754, 0.2862, 0.0845], ["O", "4g", 0.1453, 0.3453, 0], ["O", "8h", 0.0556, 0.65, 0.1352], ["O", "8h", 0.0639, 0.8448, 0.3803], ["O", "8h", 0.1672, 0.1131, 0.0853], ["O", "8h", 0.1702, 0.3802, 0.3259], ["O", "8h", 0.1824, 0.1218, 0.2511], ["F", "4g", 0.3357, 0.8963, 0]], "relaxed_in": "r²SCAN", "starting_structure": "a calculated one from the Alexandria database"}, "values": {"bulk_modulus_GPa": 93.8, "shear_modulus_GPa": 54.8, "young_modulus_GPa": 138, "poisson_ratio": 0.26, "elastically_stable": true, "elastic_constants_GPa": {"C11": 239, "C12": 41.1, "C13": 69.3, "C22": 130, "C23": 48.6, "C33": 191, "C44": 41.3, "C55": 71.2, "C66": 40.1}, "density_g_per_cm3": 2.94, "hydrostatic_bulk_modulus_GPa": 90.0, "bulk_modulus_bounds_GPa": [90.0, 97.5], "shear_modulus_bounds_GPa": [52.5, 57.2], "universal_anisotropy_index": 0.54, "bulk_over_shear_modulus": 1.71, "young_moduli_along_x_y_z_GPa": [209, 115, 160], "linear_compressibilities_along_x_y_z_per_TPa": [2.34, 5.88, 2.89], "longitudinal_sound_speed_km_per_s": 7.53, "transverse_sound_speed_km_per_s": 4.32, "mean_sound_speed_km_per_s": 4.79, "debye_temperature_K": 635, "minimum_lattice_thermal_conductivity_W_per_m_K": 1.8}, "ground_state": {"method": "r²SCAN", "program": "dft", "energy_above_hull_meV_per_atom": 0, "magnetic_order": "none"}, "run_times": {"this_property": ["r²SCAN relaxation in a fixed cell for the elastic constants, 7 runs (78 atoms, 30 k-points): from 66 s (2 steps) to 1.9 min (5 steps) on 16 vCPUs (Intel Xeon), summing to 9.9 min."]}}